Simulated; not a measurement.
{"material": "amorphous SiO₂/largely crystalline HfO₂ with an oxide layer of 75% Ga and 25% Mo", "family": "dipole layers between amorphous silica and largely crystalline hafnia", "design": {"dopant": "Mo", "codopant": "Ga", "share": 75}, "added_cations_1e14_per_cm2": {"Ga": 5.44, "Mo": 1.81}, "method": "Learned potentials made this structure. NEP89 quenched the two films, and PET-MAD relaxed them, and then, with every mass set to 25 u, melted the middle of the stack at 5000 K, held it at 3200 K for 4.5 ps, cooled it to 1400 K in 9 ps and then to 100 K, and relaxed it. r²SCAN at 500 eV (PAW, Γ point, dipole correction) then relaxed it for up to 12 steps, towards 0.12 eV/Å. Atoms tagged 0 stayed where the potentials put them, and those tagged 2 moved as one body. The undoped stacks' and crystalline oxides' values were calculated beforehand in the DFT code, with the same PAW files. A threshold shift is the vacuum step of a blank, which is the same stack with a layer of HfO₂, less this stack's.", "check_against_measurements": "This method missed its check: for six elements, differences between mean shifts were 0.32 V off, where 0.25 was allowed and predicting no change gives 0.44. That supports a large change's direction, and not its size. The other quantities are unchecked. No measured shift was compared for Ga. No measured shift was compared for Mo.", "limits": "There is no silicon channel, gate metal or fixed charge, and the layer was put at the interface by hand. The potentials have no explicit long-range electrostatics. PET-MAD's energies favour large dipoles more than r²SCAN's do, so it probably exaggerates differences between layers. The slab's free faces can set its gap. The melt's height is fixed by an assumed volume for each oxide, which the added thickness mostly repeats.", "note": "This is one small glass. Its step scatters from glass to glass by 0.6 to 1.2 V, depending on the layer, so only the mean of many is a prediction. A state's shares are as the DFT code divides it among the atoms, and another division would give other shares.", "zero_of_the_shifts": "The blank only adds HfO₂ to HfO₂, which should shift nothing, yet its vacuum step lies 0.26 ± 0.05 V from that of the stack with no layer, for an unknown cause. So the zero of these shifts is unsure by about that much, and those from the blank were mostly more negative than the measured ones.", "threshold_shift_of_all_cells_V": {"mean": 0.204, "standard_error": 0.068, "cells": 126, "mean_from_the_stack_with_no_layer": 0.467}, "r2SCAN": {"vacuum_step_hafnia_less_silica_eV": -1.807, "slab_gap_eV": 3.13, "highest_filled_state_shares": {"O": 0.95, "Si": 0.01, "Hf": 0.0, "Ga": 0.04, "Mo": 0.0}, "lowest_empty_state_shares": {"O": 0.4, "Si": 0.0, "Hf": 0.02, "Ga": 0.01, "Mo": 0.57}, "threshold_shift_V": 1.26, "largest_force_left_eV_per_angstrom": 0.112, "dopants": {"Ga": {"effective_coordination_number": 3.71, "oxygen_bond_angstrom": 1.834, "share_of_its_oxygens_on_Si": 0.53, "share_of_its_oxygens_on_Hf": 0.26}, "Mo": {"effective_coordination_number": 3.64, "oxygen_bond_angstrom": 1.762, "share_of_its_oxygens_on_Si": 0.25, "share_of_its_oxygens_on_Hf": 0.38}}, "Si_O_Si_bridges": 41, "oxygens_on_one_Si": 14, "O_O_bonds": 0}, "structure_from_the_learned_potentials": {"cell_angstrom": [10.5, 10.5, 29.0], "elements": "O O Si Si O O O O O Si O O O Si Si Si O O Si O Si O O Si O Si O Si O O O O O O O Si Si O Si O Si Si Si O O O Si Si O Si O O O O Si O O Si O O O O O O Si O O O O O Si O Hf O O O O Hf Hf Hf O O O O O Hf O Hf O Hf O O O O Hf Hf O O Hf O O O Hf Hf Hf O O O O Hf O O Hf O O Hf Hf O O O O O O O O Hf O Hf O O O O Hf O O O Hf Hf O Hf O O Hf O O O O O O O Ga Ga O O Ga Mo O Ga O Ga O O O O O Mo Ga", "tags": "01011100010100111110101100111011011000000010000101000001101110110101001122121222111121212111222212121112122211222112112212211112111212212221121211111111111111111111111", "positions_angstrom": [[4.548, 9.423, 6.157], [9.807, 3.477, 9.235], [1.286, 8.733, 8.766], [0.306, 2.259, 9.71], [5.906, 6.944, 15.845], [3.942, 10.46, 9.766], [8.358, 1.677, 8.328], [8.595, 7.397, 7.621], [8.01, 4.345, 7.433], [3.92, 6.335, 10.092], [7.079, 8.586, 5.668], [10.095, 1.066, 10.537], [4.397, 6.359, 8.544], [4.321, 5.8, 7.048], [5.46, 7.551, 14.386], [9.469, 10.165, 11.108], [9.303, 9.052, 9.882], [7.619, 5.052, 11.818], [8.911, 5.981, 11.524], [0.946, 1.65, 8.31], [9.377, 7.612, 9.062], [2.76, 8.645, 8.079], [6.001, 1.422, 9.566], [4.733, 2.371, 12.341], [8.089, 6.135, 5.441], [7.242, 4.876, 6.088], [2.407, 3.299, 16.297], [4.371, 1.499, 9.571], [8.056, 10.253, 11.839], [6.336, 0.711, 5.186], [6.298, 8.862, 13.952], [2.496, 5.509, 10.228], [6.229, 2.314, 7.225], [1.581, 7.075, 16.424], [2.151, 4.759, 12.692], [0.662, 1.818, 6.699], [0.393, 9.435, 6.092], [3.767, 2.085, 8.159], [6.037, 2.273, 5.627], [2.039, 2.406, 6.123], [8.977, 3.139, 7.896], [6.831, 1.205, 8.225], [3.172, 9.389, 10.691], [0.237, 0.528, 5.793], [6.647, 10.227, 7.604], [4.456, 2.57, 5.486], [3.451, 2.866, 6.742], [9.552, 9.043, 16.523], [1.895, 8.942, 5.65], [1.523, 4.637, 11.202], [9.952, 2.892, 6.614], [6.951, 3.549, 5.116], [3.434, 4.455, 7.024], [9.718, 8.455, 5.498], [8.378, 7.651, 6.033], [4.02, 2.404, 10.868], [1.319, 3.125, 10.646], [3.227, 8.516, 6.505], [1.335, 7.346, 20.014], [10.479, 5.326, 11.613], [3.117, 9.88, 12.201], [3.613, 6.975, 6.177], [5.564, 3.733, 12.595], [5.134, 5.633, 10.88], [6.135, 9.835, 6.107], [8.725, 6.488, 10.005], [0.512, 7.299, 8.943], [8.851, 7.133, 12.639], [0.296, 9.447, 7.705], [5.799, 5.492, 6.482], [6.021, 5.226, 12.179], [1.609, 9.416, 10.167], [1.468, 0.116, 22.355], [5.303, 8.87, 21.875], [9.119, 7.494, 16.641], [0.1, 0.12, 23.827], [9.272, 7.054, 19.771], [9.305, 1.865, 23.455], [1.468, 7.116, 22.353], [9.305, 8.864, 23.457], [10.141, 1.99, 15.401], [9.076, 3.528, 20.0], [4.992, 3.996, 15.552], [0.127, 9.251, 17.797], [5.348, 7.119, 23.834], [10.316, 5.954, 16.565], [8.16, 0.115, 23.883], [5.191, 5.422, 19.738], [2.58, 1.866, 22.071], [10.148, 5.25, 19.752], [3.927, 10.425, 19.787], [6.343, 1.853, 18.307], [0.101, 7.119, 23.828], [8.16, 3.616, 23.882], [4.052, 8.864, 23.458], [6.717, 7.116, 22.36], [7.743, 3.151, 16.271], [0.053, 5.372, 21.87], [2.408, 0.186, 18.505], [7.828, 1.866, 22.071], [3.563, 1.848, 18.306], [3.893, 3.748, 19.866], [7.686, 3.56, 18.413], [1.468, 3.616, 22.354], [5.278, 8.777, 19.785], [8.159, 7.115, 23.884], [5.348, 0.118, 23.832], [7.829, 5.367, 22.07], [10.384, 5.274, 14.78], [4.983, 1.891, 19.788], [7.831, 8.865, 22.071], [5.349, 3.618, 23.834], [4.052, 5.365, 23.46], [1.994, 9.992, 14.972], [1.152, 3.596, 20.163], [4.053, 1.865, 23.46], [7.506, 0.204, 18.608], [6.391, 7.061, 20.3], [0.054, 8.87, 21.871], [5.302, 5.371, 21.876], [6.295, 5.046, 18.065], [0.1, 3.617, 23.826], [2.908, 3.617, 23.882], [1.112, 1.851, 18.264], [1.111, 5.332, 18.243], [10.25, 1.8, 19.717], [6.43, 3.635, 20.199], [6.717, 0.115, 22.36], [6.381, 0.187, 20.319], [9.164, 4.915, 17.899], [5.557, 1.05, 12.582], [2.908, 0.116, 23.882], [2.452, 7.0, 18.327], [0.053, 1.871, 21.869], [2.581, 8.866, 22.067], [1.19, 0.036, 20.137], [9.304, 5.366, 23.456], [6.716, 3.616, 22.36], [5.302, 1.871, 21.876], [2.409, 3.548, 18.46], [8.89, 1.838, 18.084], [2.907, 7.116, 23.881], [10.23, 8.742, 19.794], [2.58, 5.366, 22.069], [0.012, 9.703, 12.327], [7.703, 0.989, 14.487], [4.015, 7.19, 19.588], [8.431, 10.245, 16.783], [2.974, 8.913, 17.593], [4.409, 1.267, 15.865], [0.966, 5.848, 13.486], [5.254, 5.492, 16.609], [1.084, 7.661, 13.475], [3.737, 7.869, 10.593], [2.651, 8.493, 15.697], [3.768, 2.718, 15.291], [5.744, 6.332, 13.309], [6.811, 10.416, 13.17], [3.719, 5.402, 17.819], [1.744, 9.515, 13.259], [3.854, 7.782, 14.545], [9.845, 9.316, 14.974], [3.515, 2.464, 13.493], [9.096, 10.48, 19.87], [6.41, 9.119, 18.255], [8.58, 1.624, 15.887], [9.81, 8.365, 13.461]]}, "structure_after_r2SCAN": {"cell_angstrom": [10.5, 10.5, 29.0], "elements": "O O Si Si O O O O O Si O O O Si Si Si O O Si O Si O O Si O Si O Si O O O O O O O Si Si O Si O Si Si Si O O O Si Si O Si O O O O Si O O Si O O O O O O Si O O O O O Si O Hf O O O O Hf Hf Hf O O O O O Hf O Hf O Hf O O O O Hf Hf O O Hf O O O Hf Hf Hf O O O O Hf O O Hf O O Hf Hf O O O O O O O O Hf O Hf O O O O Hf O O O Hf Hf O Hf O O Hf O O O O O O O Ga Ga O O Ga Mo O Ga O Ga O O O O O Mo Ga", "tags": "01011100010100111110101100111011011000000010000101000001101110110101001122121222111121212111222212121112122211222112112212211112111212212221121211111111111111111111111", "positions_angstrom": [[4.548, 9.423, 6.157], [9.801, 3.453, 9.248], [1.286, 8.733, 8.766], [0.295, 2.224, 9.711], [6.002, 6.746, 15.824], [3.958, 10.414, 9.746], [8.358, 1.677, 8.328], [8.595, 7.397, 7.621], [8.01, 4.345, 7.433], [3.933, 6.295, 10.09], [7.079, 8.586, 5.668], [10.092, 1.026, 10.543], [4.397, 6.359, 8.544], [4.321, 5.8, 7.048], [5.524, 7.373, 14.381], [9.495, 10.114, 11.118], [9.315, 9.019, 9.886], [7.656, 4.95, 11.751], [8.945, 5.895, 11.491], [0.946, 1.65, 8.31], [9.383, 7.588, 9.059], [2.76, 8.645, 8.079], [5.998, 1.414, 9.566], [4.764, 2.264, 12.318], [8.089, 6.135, 5.441], [7.242, 4.876, 6.088], [2.473, 3.073, 16.291], [4.366, 1.46, 9.553], [8.089, 10.152, 11.869], [6.336, 0.711, 5.186], [6.309, 8.721, 13.96], [2.517, 5.458, 10.206], [6.229, 2.314, 7.225], [1.628, 6.839, 16.394], [2.198, 4.661, 12.658], [0.662, 1.818, 6.699], [0.393, 9.435, 6.092], [3.767, 2.085, 8.159], [6.037, 2.273, 5.627], [2.039, 2.406, 6.123], [8.977, 3.139, 7.896], [6.831, 1.205, 8.225], [3.187, 9.353, 10.685], [0.237, 0.528, 5.793], [6.647, 10.227, 7.604], [4.456, 2.57, 5.486], [3.451, 2.866, 6.742], [9.663, 8.814, 16.512], [1.895, 8.942, 5.65], [1.556, 4.571, 11.176], [9.952, 2.892, 6.614], [6.951, 3.549, 5.116], [3.434, 4.455, 7.024], [9.718, 8.455, 5.498], [8.378, 7.651, 6.033], [4.008, 2.326, 10.873], [1.337, 3.062, 10.632], [3.227, 8.516, 6.505], [1.409, 7.07, 19.989], [10.517, 5.258, 11.585], [3.142, 9.845, 12.2], [3.613, 6.975, 6.177], [5.616, 3.616, 12.543], [5.144, 5.574, 10.872], [6.135, 9.835, 6.107], [8.756, 6.443, 9.991], [0.512, 7.299, 8.943], [8.875, 7.02, 12.634], [0.296, 9.447, 7.705], [5.799, 5.492, 6.482], [6.064, 5.111, 12.129], [1.619, 9.403, 10.172], [1.527, -0.162, 22.326], [5.362, 8.592, 21.847], [9.227, 7.27, 16.66], [0.159, -0.159, 23.799], [9.349, 6.791, 19.768], [9.364, 1.587, 23.426], [1.526, 6.838, 22.325], [9.364, 8.586, 23.429], [10.207, 1.738, 15.352], [9.148, 3.27, 19.985], [5.082, 3.781, 15.545], [0.241, 9.026, 17.786], [5.407, 6.84, 23.805], [10.383, 5.705, 16.53], [8.219, -0.163, 23.854], [5.263, 5.162, 19.705], [2.639, 1.588, 22.042], [10.232, 4.985, 19.721], [3.986, 10.156, 19.759], [6.412, 1.587, 18.283], [0.16, 6.84, 23.799], [8.219, 3.338, 23.853], [4.111, 8.586, 23.43], [6.776, 6.838, 22.331], [7.837, 2.918, 16.267], [0.112, 5.093, 21.842], [2.47, -0.084, 18.477], [7.887, 1.588, 22.043], [3.627, 1.581, 18.287], [3.961, 3.494, 19.826], [7.765, 3.315, 18.385], [1.527, 3.338, 22.325], [5.335, 8.51, 19.752], [8.218, 6.837, 23.856], [5.407, -0.161, 23.804], [7.888, 5.089, 22.042], [10.408, 5.123, 14.715], [5.051, 1.63, 19.753], [7.89, 8.587, 22.043], [5.408, 3.339, 23.805], [4.111, 5.087, 23.431], [2.088, 9.809, 14.997], [1.221, 3.328, 20.135], [4.112, 1.586, 23.432], [7.562, -0.064, 18.587], [6.451, 6.794, 20.267], [0.112, 8.592, 21.842], [5.361, 5.092, 21.848], [6.376, 4.797, 18.033], [0.159, 3.339, 23.797], [2.966, 3.338, 23.853], [1.174, 1.584, 18.244], [1.195, 5.069, 18.203], [10.311, 1.532, 19.691], [6.497, 3.37, 20.169], [6.776, -0.163, 22.332], [6.444, -0.09, 20.292], [9.24, 4.675, 17.889], [5.589, 0.945, 12.575], [2.967, -0.163, 23.854], [2.528, 6.733, 18.297], [0.112, 1.592, 21.84], [2.64, 8.588, 22.039], [1.26, -0.228, 20.119], [9.363, 5.087, 23.427], [6.775, 3.338, 22.331], [5.36, 1.593, 21.847], [2.478, 3.282, 18.431], [8.96, 1.58, 18.071], [2.966, 6.837, 23.852], [10.305, 8.473, 19.775], [2.639, 5.088, 22.041], [0.051, 9.64, 12.332], [7.737, 0.768, 14.507], [4.071, 6.92, 19.578], [8.538, 10.004, 16.782], [3.06, 8.643, 17.58], [4.475, 1.064, 15.804], [1.018, 5.742, 13.463], [5.351, 5.287, 16.575], [1.147, 7.552, 13.412], [3.736, 7.824, 10.603], [2.698, 8.267, 15.673], [3.838, 2.527, 15.269], [5.83, 6.187, 13.291], [6.811, 10.27, 13.163], [3.809, 5.161, 17.784], [1.793, 9.416, 13.266], [3.912, 7.543, 14.554], [9.944, 9.105, 14.972], [3.552, 2.352, 13.472], [9.156, 10.198, 19.843], [6.47, 8.857, 18.223], [8.658, 1.378, 15.884], [9.871, 8.25, 13.405]]}, "run_times": ["melt and quench of 2 cells with the learned potential PET-MAD, 64 runs (167 atoms): 2,276 to 6,122 s each on 4 vCPUs (AMD EPYC, Intel Xeon).", "r²SCAN relaxation, 128 runs (167 atoms): 87 to 890 s each on 16 vCPUs (AMD EPYC, Intel Xeon).", "HSE06 single point, 4 runs (167 atoms): 673 to 1,024 s each on 16 vCPUs (AMD EPYC, Intel Xeon)."]}